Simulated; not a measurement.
{"formula": "Hg3AsS4Br", "space_group": "P6_3mc", "property": "relaxed structure and ground state", "method": {"name": "MS2", "program": "VASP 6.6.1", "in_general": "The crystal is relaxed with density functional theory in VASP, a plane-wave PAW code, using MS2, a meta-GGA functional, with spin. DFT starts from a learned potential's guess (PET-MAD or PET-OMat) where that lies near the starting structure, and from the starting structure too where the guess goes far. A few collinear magnetic orders are tried wherever a moment survives, and the relaxation keeps the starting symmetry unless such an order lowers it. All this is at 0 K, for perfectly ordered crystals, without zero-point energy, spin–orbit coupling, a Hubbard U or long-range dispersion forces. VASP gives the energies, forces and stresses, and our own optimiser moves the atoms and the cell, with the stress corrected for the finite cutoff. In our tests, runs on one structure settled in states up to 0.17 eV per atom apart, and volumes were up to 8% too small."}, "structure": {"cell": {"a": 7.448, "c": 9.733}, "sites": [["Hg", "6c", 0.4963, 0.5037, 0], ["As", "2a", 0, 0, 0.0099], ["S", "2b", "1/3", "2/3", 0.1323], ["S", "6c", 0.1489, 0.8511, 0.386], ["Br", "2b", "1/3", "2/3", 0.713]], "relaxed_in": "MS2", "starting_structure": "a measured one from the Crystallography Open Database", "before_relaxation": {"space_group": "P6_3mc", "cell": {"a": 7.43, "c": 9.364}, "sites": [["Hg", "6c", 0.4954, 0.5046, 0], ["As", "2a", 0, 0, 0.018], ["S", "2b", "1/3", "2/3", 0.137], ["S", "6c", 0.1488, 0.8512, 0.3852], ["Br", "2b", "1/3", "2/3", 0.7216]]}}, "values": {"volume_Å3_per_atom": 25.98, "density_g_per_cm3": 6.28, "formation_energy_eV_per_atom": -0.22, "band_gap_eV": 1.84, "least_direct_gap_eV": 2.03, "magnetic_order": "none"}, "measured": ["Measured at an unlisted temperature: a = 7.430 Å and c = 9.364 Å (Inorganic Chemistry, 2000; COD 4321634). The relaxed volume is 4.4% larger. In the measured cell, the relaxed fractional coordinates put every atom within 0.07 Å of its measured place."], "notes_on_the_results": {"notes": ["Relaxed Hg₃AsS₄Br: space group P6_3mc, 18 atoms in the primitive cell, 25.98 Å³ per atom, 6.28 g/cm³", "Neighbours: Hg has 3 S (1 at 2.47 and 2 at 2.55 Å) and 2 Br at 3.02 and 3.50 Å. As has 3 S at 2.27 Å [AsS₃ trigonal pyramid]. S1 has 3 Hg at 2.47 Å. S2 has 1 As at 2.27 Å and 2 Hg at 2.55 Å. Br has 6 Hg (3 at 3.02 and 3 at 3.50 Å). The shortest Hg–Hg distance is 3.64 Å and Hg–As 3.73 Å.", "The strongest bonds, judged by their lengths, form layers, and the shortest contact between those is S–S at 3.43 Å.", "Formation energy: −0.220 eV per atom, from solid Hg (space group R-3m), grey As (space group R-3m), orthorhombic S₈ (space group Fddd) and solid Br₂ (space group Cmce).", "Magnetism: no moments survive from a start with parallel spins.", "Band gap (MS2): 1.84 eV, indirect, from a point near k = (0.21, 0.21, 0) to a point near k = (0, 0, 0.13). The least direct gap is 2.03 eV, at a point near k = (0, 0, 0.13). Here k is in the reciprocal axes of the conventional cell."]}, "run_times": {"this_calculation": ["The learned potential PET-MAD, first guess at the structure, which DFT may not use (18 atoms): 10 s on 4 vCPUs (AMD EPYC).", "VASP, MS2 single point (18 atoms, 18 k-points, spin-polarised, light settings): 9.3 min on 4 vCPUs (AMD EPYC).", "The learned potential PET-OMat, finite-difference Hessian to precondition DFT's relaxation, 2 runs (18 atoms): 10 to 12 s each on 4 vCPUs (AMD EPYC).", "VASP, MS2 relaxation, 2 runs (18 atoms): 9.1 min (48 k-points, 4 steps) and 12 min (18 k-points, 6 steps) on 16 vCPUs (AMD EPYC).", "VASP, MS2 single point with band energies (18 atoms, 3×3×3 k-mesh, bands at 69 k-points): 13 min on 16 vCPUs (AMD EPYC).", "Together these used 9.6 vCPU-hours."]}}